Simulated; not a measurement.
{"formula": "CuNb2O6", "space_group": "P2_1/c", "property": "Bader charges", "method": {"name": "r²SCAN, with Bader's analysis of the density", "program": "our DFT code", "known_error": "In our tests on over 100 crystals, our DFT code's and VASP's mean charges of an element differed by 0.01 e in the median, and by about 0.3 e at most, in perchlorates, where our DFT code's match a calculation with all the electrons."}, "notes": ["Sites are numbered by element in the order of the structure's list, and are given only where an element's atoms differ by 0.05 e or more.", "A Bader charge is not an oxidation state: in a salt it's usually smaller, and in an alloy it also counts how the atoms share the space.", "Our own script averages the atoms' charges, and gives any maximum of the density on a bond between two like atoms of a non-metal or metalloid to those atoms.", "The remaining notes are on the crystal's structure and ground state.", "r²SCAN can choose the wrong magnetic order, or give one to a crystal that really has none."], "caution": "The crystal's structure or ground state is in some doubt; see the notes after the results.", "values": {"mean_charges_e": {"Cu": 1.32, "Nb": 2.84, "O": -1.17}, "charges_of_unlike_sites_e": {"O1": -1.15, "O2": -1.1, "O3": -1.24, "O4": -1.26, "O5": -1.09, "O6": -1.17}, "mean_basin_volumes_Å3": {"Cu": 9.1, "Nb": 9.3, "O": 12.5}}, "structure": {"cell": {"a": 4.999, "b": 14.221, "c": 5.786, "beta": 92.35}, "sites": [["Cu", "4e", 0.2497, 0.0023, 0.1537], ["Nb", "4e", 0.2372, 0.6584, 0.2084], ["Nb", "4e", 0.2707, 0.1623, 0.6517], ["O", "4e", 0.0511, 0.5987, 0.9321], ["O", "4e", 0.073, 0.5773, 0.4068], ["O", "4e", 0.0978, 0.246, 0.3452], ["O", "4e", 0.4012, 0.7449, 0.9133], ["O", "4e", 0.4443, 0.0789, 0.8397], ["O", "4e", 0.4363, 0.0967, 0.3562]], "relaxed_in": "r²SCAN", "starting_structure": "a measured one from the Crystallography Open Database"}, "ground_state": {"method": "r²SCAN", "program": "our DFT code", "energy_above_hull_meV_per_atom": 2, "magnetic_order": "antiferromagnetic"}, "notes_on_the_results": {"notes": ["The remaining notes are on the crystal's structure and ground state.", "Without a U, the gap in r²SCAN of a compound with moments on an open d shell can be several times too narrow."]}, "run_times": {"this_property": ["Our DFT code, r²SCAN single point with Bader charges (72 atoms, 48 k-points, spin-polarised): 2.8 min on 16 vCPUs (AMD EPYC)."]}}